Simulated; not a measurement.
{"reaction": "[AlCl2(SH)]2 → 2 AlCl2(SH)", "what": "Splitting the dimer of dichloro(sulfanyl)aluminium, in the gas", "ligands": {"SH": "sulfanyl"}, "about": "Each species is calculated as one uncharged molecule in vacuum, in its lowest form found, whatever its form in a real solid, liquid or vapour. Molecules are chosen to fill series, and some have never been made.", "series": ["Splitting the dimer of MCl2(SH), in the gas", "Splitting the dimer of Al(SH)Z2, in the gas", "Splitting the dimer of AlCl2Z, in the gas"], "method": {"program": "The DFT code, in Gaussian basis sets, with all electrons and scalar relativity (X2C).", "structures": "Shapes, conformers and spins were searched with the learned potential OrbMol-v2. The lowest few of each spin were then relaxed in PBE0-D3(BJ), which also gave the harmonic vibrations. That used x2c-TZVPPall on C and H, and the energies' basis on other atoms.", "energies": "Single points on those structures, each with a search for lower electronic states, in x2c-TZVPPall (quadruple zeta from K on) with added diffuse functions, and with no counterpoise correction. Open shells are unrestricted, and so is a singlet where that lowers it. Each species has the spin that is lowest in ωB97M-V, which is the main method. ωB97M(2) is a double hybrid.", "CCSD(T)": "On restricted Hartree–Fock orbitals, in x2c-TZVPPall, plus MP2's change on going to x2c-QZVPPall with added diffuse functions. Hf to Hg instead have cc-pwCVTZ-PP and cc-pwCVQZ-PP, with core potentials. The valence is correlated, with any shells just under it, and the rest is frozen. It isn't extrapolated to a complete basis.", "thermal_terms": "An ideal gas at 1 bar, of rigid rotors with PBE0-D3(BJ)'s unscaled harmonic vibrations. The entropy of modes under about 100 cm⁻¹ is damped by Grimme's formula. Only one conformer counts, so entropies and free energies of floppy molecules are rough. All the methods share these terms, and the spin–orbit shift.", "charges_and_bond_orders": "Intrinsic charges and spin populations come from the DFT code's own form of intrinsic atomic orbitals, and bond orders are Wiberg–Mayer indices in similar orbitals.", "spin_orbit_coupling": "Only degenerate radicals' first-order lowering is counted, from their PBE0 orbitals, or for a free atom from the DFT code's built-in PBE atom."}, "check_against_measurements": "This reaction counts as unchecked, as the check had too few cases like it. On 20 measured enthalpies of splitting dimers (halides of Li, Na, K, Al, Ga, In, Sn and Fe, and Al2Me6), ωB97M-V is off by a mean of 5 kJ/mol (3.1%), and passes the marks that were set beforehand.", "check_of_the_search": "Of 139 random reactions that were searched again, with 2.5 times the effort and other random starts, 0 of 263 species and 2 of 32 saddles came out over 4 kJ/mol lower. The largest fall in a barrier was 41 kJ/mol (13%). The reaction enthalpies moved by a mean of 0.1 kJ/mol (0.04%). That leaves out 1 whose repeat hadn't ended.", "products_less_reactants": {"enthalpy_at_298_K_kJ_per_mol": {"ωB97M-V": 167.1, "PBE0-D3(BJ)": 180.8, "r²SCAN-D4": 170.9, "ωB97M(2)": 165.8, "CCSD(T)": 163.8}, "agreement": "The 5 values agree on its sign. They span 17 kJ/mol, or 10% of ωB97M-V's.", "its_parts_kJ_per_mol": {"ωB97M-V electronic energy": 173.6, "spin–orbit shift": 0.0, "PBE0-D3(BJ) zero-point energy": -6.8, "heating to 298 K": 0.3}, "PBE0-D3(BJ)_entropy_at_298_K_J_per_mol_K": 204, "ωB97M-V_Gibbs_energy_at_1_bar_kJ_per_mol": {"298 K": 106, "500 K": 62, "700 K": 19}, "D3(BJ)_dispersion's_part_of_PBE0's_value_kJ_per_mol": 24.5}, "ceilings_on_the_rate": {"method": "A rough ceiling, as no path was searched: the equilibrium constant, times the rate at which the two products would rejoin if every collision of hard spheres 5 Å across did so, and at most kT/h. A barrier to rejoining, a change of spin or the need to line up makes the real rate lower, perhaps by powers of ten. It's the forward rate alone, in the high-pressure limit, so a small molecule at a reactor's pressure can be far slower, and a surface far faster. The rates aren't checked against measurements, and an error of 10 kJ/mol changes one 8-fold at 300 °C. The methods share their entropies, whose error can be tenfold too, and isn't in the spread.", "200 °C": {"log10_of_the_rate_per_s": {"ωB97M-V": 1.8, "PBE0-D3(BJ)": 0.3, "r²SCAN-D4": 1.4, "ωB97M(2)": 2.0, "CCSD(T)": 2.2}, "spread_across_methods_in_powers_of_ten": 1.9, "in_ωB97M-V": {"set_by": "the products' parting", "ΔH_kJ_per_mol": 165, "log10_of_the_prefactor_of_exp(−ΔH/RT)_per_s": 20.0}}, "300 °C": {"log10_of_the_rate_per_s": {"ωB97M-V": 5.1, "PBE0-D3(BJ)": 3.8, "r²SCAN-D4": 4.7, "ωB97M(2)": 5.2, "CCSD(T)": 5.4}, "spread_across_methods_in_powers_of_ten": 1.6, "in_ωB97M-V": {"set_by": "the products' parting", "ΔH_kJ_per_mol": 163, "log10_of_the_prefactor_of_exp(−ΔH/RT)_per_s": 20.0}}, "400 °C": {"log10_of_the_rate_per_s": {"ωB97M-V": 7.4, "PBE0-D3(BJ)": 6.3, "r²SCAN-D4": 7.1, "ωB97M(2)": 7.5, "CCSD(T)": 7.6}, "spread_across_methods_in_powers_of_ten": 1.3, "in_ωB97M-V": {"set_by": "the products' parting", "ΔH_kJ_per_mol": 162, "log10_of_the_prefactor_of_exp(−ΔH/RT)_per_s": 19.9}}}, "species": [{"species": "[AlCl2(SH)]2", "name": "dichloro(sulfanyl)aluminium dimer", "formula": "H2Al2Cl4S2", "spin": "singlet", "starts_relaxed": {"by the learned potential": 64, "by DFT, until clearly higher": 3}, "in_PBE0-D3(BJ)": {"bonds_to_the_centre": [{"ligand": "Cl", "count": 4, "distances_Å": {"Al–Cl": 2.095}, "bond_order": 0.9, "relaxed_force_constant_N_per_m": 247, "ligand's_intrinsic_charge_e": -0.38}, {"ligand": "SH", "count": 2, "binds": "bridging", "distances_Å": {"Al–S": [2.341, 2.341]}, "sum_of_those_bonds'_orders": 1.21, "ligand's_intrinsic_charge_e": -0.1}], "angles_degrees": {"Cl–Al–Cl": [123], "Cl–Al–S": [108, 109], "S–Al–S": [97]}, "distance_between_the_centres_Å": 3.107, "bond_order_between_the_centres": 0.06, "centre's_charge_e": {"intrinsic": 0.85, "Bader": 2.39}, "dipole_moment_D": 1.71, "highest_filled_level_eV": -9.14, "orbital_gap_eV": 7.88, "zero_point_energy_kJ_per_mol": 74.7, "entropy_at_298_K_J_per_mol_K": 472, "strongest_harmonic_infrared_bands_[cm⁻¹,km/mol]": [[133, 29], [434, 98], [469, 263], [565, 193], [657, 123]], "atoms_Å": "Al 0.000 0.000 0.000; Cl -1.262 0.486 1.600; Cl 1.029 -1.811 -0.127; S 1.546 1.731 -0.306; H 0.753 2.655 0.267; Al 0.501 1.916 -2.394; Cl 1.806 1.158 -3.835; Cl -0.393 3.805 -2.545; S -1.160 0.313 -2.010; H -2.016 1.204 -1.475"}}, {"species": "AlCl2(SH)", "name": "dichloro(sulfanyl)aluminium", "formula": "HAlCl2S", "spin": "singlet", "starts_relaxed": {"by the learned potential": 24, "by DFT, until clearly higher": 3}, "in_PBE0-D3(BJ)": {"bonds_to_the_centre": [{"ligand": "Cl", "count": 2, "distances_Å": {"Al–Cl": 2.079}, "bond_order": 0.95, "relaxed_force_constant_N_per_m": 269, "ligand's_intrinsic_charge_e": -0.36}, {"ligand": "SH", "count": 1, "distances_Å": {"Al–S": 2.157}, "bond_order": 1.06, "relaxed_force_constant_N_per_m": 242, "ligand's_intrinsic_charge_e": -0.24}], "angles_degrees": {"Cl–Al–Cl": [120], "Cl–Al–S": [119, 121]}, "centre's_charge_e": {"intrinsic": 0.95, "Bader": 2.35}, "dipole_moment_D": 1.02, "highest_filled_level_eV": -8.28, "orbital_gap_eV": 6.99, "zero_point_energy_kJ_per_mol": 34.0, "entropy_at_298_K_J_per_mol_K": 338, "strongest_harmonic_infrared_bands_[cm⁻¹,km/mol]": [[194, 24], [268, 10], [581, 101], [603, 161], [691, 52]], "atoms_Å": "Al 0.000 0.000 0.000; Cl -0.709 1.190 -1.550; Cl 1.936 -0.744 -0.067; S -1.245 -0.484 1.694; H -2.277 0.221 1.196"}}], "notes_on_the_results": {"remarks": ["The dimer is bridged by 2 SH."]}, "run_times": ["search over shapes, conformers and spins, with the learned potential OrbMol-v2, 2 runs (5 to 10 atoms): 24 to 54 s each on 4 vCPUs (Intel Xeon).", "PBE0-D3(BJ) relaxations and vibrations, in the DFT code (10 atoms): 336 s on 8 vCPUs (AMD EPYC).", "single points in four functionals, with PBE0's charges and bond orders, in the DFT code (10 atoms): 84 s on 8 vCPUs (AMD EPYC).", "PBE0-D3(BJ) relaxations and vibrations, in the DFT code (5 atoms): 130 s on 4 vCPUs (AMD EPYC).", "single points in four functionals, with PBE0's charges and bond orders, in the DFT code (5 atoms): 28 s on 4 vCPUs (AMD EPYC).", "CCSD(T) in a triple-zeta basis, and MP2 in a quadruple-zeta one, in the DFT code (10 atoms): 132 s on 16 vCPUs (AMD EPYC).", "CCSD(T) in a triple-zeta basis, and MP2 in a quadruple-zeta one, in the DFT code (5 atoms): 18 s on 8 vCPUs (AMD EPYC)."]}